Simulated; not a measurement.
{"formula": "LaYZn2As2O2", "space_group": "P4mm", "property": "relaxed structure and formation energy", "method": {"name": "r²SCAN", "program": "dft", "known_error": "On compounds other than oxides and halides in our tests, it missed measured formation enthalpies by 0.06 eV per atom and volumes by 1.6% on average. Its competing phases and elements may have used any of our builds. Put on one zero, their energies agreed within 0.13 meV per atom in nine of ten, but about one magnetic run in fifty ended in another state."}, "notes": ["A learned potential took the relaxation's first steps, and DFT finished it. No distortion of lower symmetry was looked for, except any that an order of spins or orbitals brings, so the crystal may be unstable against one.", "The hull is built from a list of measured and predicted phases of these elements, in the same method. Most of those were relaxed by a learned potential and then loosely by DFT, which in a few left the potential's cell as it was.", "In our tests the cohesive energies of 22 transition metals missed by 0.4 eV per atom on average, and a compound carries its elements' errors in proportion.", "A label such as As1 counts that element's sites, in the structure's order.", "Our list of phases has no other structure of this formula, so none was compared.", "The gap in r²SCAN is typically 20 to 30% too narrow, by our tests."], "values": {"formation_energy_eV_per_atom": -2.051, "energy_above_hull_meV_per_atom": 10, "cohesive_energy_eV_per_atom": 4.85, "band_gap_eV": 1.14, "gap_is_direct": true, "least_direct_gap_eV": 1.14, "density_g_per_cm3": 6.19, "volume_Å3_per_atom": 18.14, "magnetic_order": "none", "dimensions_of_bonding": 3, "is_polar": true, "nearest_neighbours_Å": {"Y–O": 2.25, "La–O": 2.38, "Zn–As": 2.54}, "neighbours": {"La": "4 O at 2.38 Å and 4 As at 3.34 Å [LaO₄As₄ square antiprism; 1 more As at 4.11 Å]", "Y": "4 O at 2.25 Å and 4 As at 3.36 Å", "Zn": "4 As (2 at 2.54 and 2 at 2.55 Å) and 4 Zn at 2.84 Å [ZnAs₄ tetrahedron, angles 104 to 112°]", "As1": "4 Zn at 2.54 Å and 4 Y at 3.36 Å", "As2": "4 Zn at 2.55 Å and 4 La at 3.34 Å", "O": "2 Y at 2.25 Å and 2 La at 2.38 Å"}, "shortest_distances_of_other_pairs_Å": {"La–Y": 3.65, "La–Zn": 3.89, "Y–Zn": 3.92}, "lowest_mixture_of_other_formulas": [{"formula": "LaZnAsO", "space_group": "P4/nmm", "share_of_atoms": 0.5, "formation_energy_eV_per_atom": -2.086, "structure_is_from": "the Materials Project"}, {"formula": "YZnAsO", "space_group": "P4/nmm", "share_of_atoms": 0.5, "formation_energy_eV_per_atom": -2.036, "structure_is_from": "the Materials Project"}], "energy_above_that_mixture_meV_per_atom": 10}, "structure": {"cell": {"a": 4.014, "c": 9.005}, "sites": [["La", "1a", 0, 0, 0], ["Y", "1b", 0.5, 0.5, 0.2555], ["Zn", "2c", 0.5, 0, 0.6294], ["As", "1a", 0, 0, 0.456], ["As", "1b", 0.5, 0.5, 0.8042], ["O", "2c", 0.5, 0, 0.1415]], "relaxed_in": "r²SCAN", "before_relaxation": {"source": "a calculated one from the Open Quantum Materials Database", "space_group": "P4mm", "cell": {"a": 4.026, "c": 8.975}, "sites": [["La", "1a", 0, 0, 0], ["Y", "1b", 0.5, 0.5, 0.2568], ["Zn", "2c", 0.5, 0, 0.6319], ["As", "1a", 0, 0, 0.4545], ["As", "1b", 0.5, 0.5, 0.8105], ["O", "2c", 0.5, 0, 0.141]]}}, "notes_on_the_results": {"notes": ["Through its 4 As and 4 O, La shares faces with 4 La, edges with 4 Y and 4 Zn, and corners with 4 La and 8 Zn. Through its 4 As and 4 O, Y shares faces with 4 Y, edges with 4 La and 4 Zn, and corners with 4 Y and 8 Zn. Through its 4 As, Zn shares edges with 2 La, 2 Y and 4 Zn, and corners with 4 La, 4 Y and 4 Zn (Zn–As–Zn 104°).", "The formation energy is relative to double hcp La, hcp Y (ferromagnetic in r²SCAN, unlike the real metal; the moments lower that metal by about 40 meV per Y atom), hcp Zn, black As (not its usual form) and O₂ molecules.", "No moments survive from a start with parallel spins.", "The band gap is direct, at Γ."]}, "run_times": {"relaxation_and_ground_state": ["The learned potential PET-MAD, first guess at the structure, which DFT may not use (8 atoms): 13 s on 4 vCPUs (AMD EPYC).", "r²SCAN single point, 2 runs (8 atoms): 11 s (256 k-points) and 12 s (64 k-points, spin-polarised) on 4 vCPUs (AMD EPYC).", "r²SCAN relaxation (8 atoms, 64 k-points, 6 steps): 14 s on 4 vCPUs (AMD EPYC).", "r²SCAN single point with band energies, 2 runs (8 atoms, 64 k-points): 14 s (bands at 3 k-points) and 15 s (bands at 63 k-points) on 4 vCPUs (AMD EPYC).", "Together these used 5.3 vCPU-minutes."]}}